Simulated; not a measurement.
{"step": "Ir(acac)2* → Ir(acac)* + acac*", "abbreviations": {"acac": "acetylacetonate, C5H7O2"}, "face": "IrAl(110)", "about": "Part of a network of reactions for the thermal atomic layer deposition of IrAl on itself. The slab was cut from the crystal at rev-vdW-DF2's lattice (a = 3.006 Å), and is 6.5 Å thick, with its lowest 50% of atoms held and Al and Ir outermost. In rev-vdW-DF2 it had the lowest surface energy, by only 1 to 3%, of 8 endings of 5 low-index faces that aren't polar, each in its smallest cell, at chemical potentials midway between those of the film's equilibria with its two neighbouring solids. In rev-vdW-DF2's tests of this slab with Cl, CO and an adatom, a finer k-mesh than the energies' moved an energy of adsorption by up to 0.04 eV (2.2%), a wider cell (where the site was the same) by 0.02 eV (1.0%), and more held layers by 0.08 eV (4.1%), where the percentages are of those energies' mean size.", "method": "Plane-wave PAW DFT in our DFT code. rev-vdW-DF2 made the structures and vibrations, from starts that learned potentials proposed, and r²SCAN+rVV10, optB88-vdW and RPBE are single points on those structures. optB88-vdW is close kin to rev-vdW-DF2, so their agreement shows little, and RPBE has no dispersion, so it binds large fragments too weakly. A star marks what is adsorbed. Each fragment is alone in its cell on a clean face, where a film that grows is crowded and rough. Energies are electronic, with no zero-point energy unless they say so. The slab is Al56Ir56, with its lowest 56 atoms held, in a cell of 1.79 nm² by 25 Å, with a dipole correction. Its k-mesh is 2×2 shifted for structures and 2×2 shifted for energies, which are extrapolated from a Gaussian smearing of 0.2 eV. Each energy had a search for lower electronic states. rev-vdW-DF2's also tested for a magnet, and the other methods have spin only where it found one. Wavenumbers are with the slab held still, so by the reduced mass the stretch of a bond to one of its atoms is too low, by up to about half where that atom is much the lighter. Reactants and products are each at their lowest found, and apart, from runs that aren't among those timed here. Atoms count as bonded within 1.22 times the sum of their covalent radii plus 0.1 Å, and hollows of different stacking aren't told apart.", "search": "The learned potential PET-MAD began 32 scans, and refined the lowest, which it also tried at 24 other places. Another learned potential climbed from 32 copies of the lowest tops. DFT tried 2 of the lowest paths, and a lower one may exist. Moves between sites and conformers are taken to be faster than the step. One calculator jumped between all these structures, which is the likely cause of any warning on its trajectory's energy.", "known_errors": ["Against 15 barriers of small molecules on Ru, Rh, Ir and NiAl, derived from measurements (three are those of functionals that match molecular beams, one of them RPBE), the mean absolute error was 0.41 eV (46% of the mean size) in rev-vdW-DF2, 0.50 (55%) in r²SCAN+rVV10, 0.35 (39%) in optB88-vdW and 0.16 (18%) in RPBE. On average rev-vdW-DF2 put the 7 from the gas 0.56 eV (77%) too low, the 5 splittings on the surface 0.29 eV (31%) too low and the 3 recombinations 0.28 eV (22%) too high. In rev-vdW-DF2, 29 differences between them of over 0.2 eV (0.87 on average) were 58% off, and 86% had the right sign. So rev-vdW-DF2 missed our pass mark (0.2 eV and 25%, with differences under 50% off and 85% right in sign). RPBE met it. Trends between faces are barely tested. No measured case had a halogen, a precursor or a large ligand, or was on Mo or a silicide.", "In all 26 whole reactions that were checked against tabulated enthalpies (of metal halides, carbonyls and RuO₄), all four methods put the way from the gaseous precursor to the film too far uphill, by a mean 1.6 to 1.9 eV a molecule (47% to 57% of the mean size). Their spread doesn't show this error, and how it's shared among the steps is unknown.", "A random 162 steps were searched again on PET-MAD alone, about three times as hard and from another seed. In rev-vdW-DF2 its top was over 0.1 eV lower (about 14% of a typical barrier) in 24, and that much higher in 11. Only 10 of the lower ones were converged saddles that lead to the products, and those were at most 0.5 eV lower.", "As a test of the program alone, VASP made r²SCAN+rVV10 single points on the same structures for 1099 steps of smaller fragments without spin. Its barriers differed from our DFT code's by a mean 0.004 eV (0.6% of their mean size), and by at most 0.03."], "outcome": "The top is a saddle that was converged on DFT's forces, with a negative curvature along its mode. DFT relaxations from its two sides gave the structures before and after it. Those could stop at 0.05 eV/Å, so either may be a shelf and no true minimum. It's the highest point of a path of several stages, not all of which DFT followed. The reactants are still whole on both sides of this saddle, so it only changes how they're bound. ", "top_above_the_reactants_eV": {"rev-vdW-DF2": 1.6, "r²SCAN+rVV10": 1.72, "optB88-vdW": 1.59, "RPBE": 1.39, "range": "0.33 eV, 21% of their mean size (0.13 eV without RPBE)"}, "reaction_energy_eV": {"rev-vdW-DF2": -0.31, "r²SCAN+rVV10": -0.41, "optB88-vdW": -0.25, "RPBE": -0.35, "range": "0.16 eV, 48% of their mean size (0.16 eV without RPBE)", "signs": "agree"}, "rates": {"about": "By transition-state theory, at kT/h over the highest in free energy of the top and the two sides, with no tunnelling, diffusion or count of equivalent paths. Where two fragments meet, a constant is per site, and is to be multiplied by both coverages. The adsorbate's atoms vibrate harmonically on a rigid slab, with imaginary modes and those under 50 cm⁻¹ raised to that, which understates the entropy of what is loosely bound.", "°C": [200, 300, 400], "forward": {"rev-vdW-DF2_zero_point_change_to_the_top_eV": -0.04, "rev-vdW-DF2_prefactor_over_the_top_at_300_°C_per_s": "1.6e+14", "log10_rate_constant_per_s": {"rev-vdW-DF2": [-2.6, 0.4, 2.6], "r²SCAN+rVV10": [-3.8, -0.6, 1.7], "optB88-vdW": [-2.4, 0.6, 2.7], "RPBE": [-0.3, 2.3, 4.1], "range": [3.5, 2.9, 2.4], "range_without_RPBE": [1.4, 1.2, 1.0]}}, "backward": {"rev-vdW-DF2_zero_point_change_to_the_top_eV": 0.0, "rev-vdW-DF2_prefactor_over_the_top_at_300_°C_per_s": "2.5e+13", "log10_rate_constant_per_s": {"rev-vdW-DF2": [-7.1, -3.5, -0.9], "r²SCAN+rVV10": [-9.3, -5.3, -2.5], "optB88-vdW": [-6.3, -2.8, -0.4], "RPBE": [-5.2, -1.9, 0.4], "range": [4.1, 3.4, 2.9], "range_without_RPBE": [3.0, 2.5, 2.1]}}}, "in_rev-vdW-DF2": {"apart": {"Ir(acac)2*": "Ir to 1 Ir; O to 1 Al (×3); C to 1 Ir (×3); C to 1 Al and 1 Ir", "Ir(acac)*": "Ir to 2 Al and 2 Ir; C to 1 Ir; C to 1 Al; O to 1 Al and 1 Ir", "acac*": "C to 1 Ir (×2); O to 1 Al and 1 Ir; O to 1 Al"}, "along_the_path": {"before": {"eV_against_the_top_on_the_structures_mesh": -1.59, "parting_Ir1–O29_Å": 2.34, "bonded": "Ir to 1 Ir; O to 1 Al (×3); C to 1 Ir (×3); C to 1 Al and 1 Ir"}, "top": {"eV_against_the_top_on_the_structures_mesh": 0.0, "parting_Ir1–O29_Å": 2.1, "bonded": "Ir to 2 Al and 1 Ir; O to 1 Al (×2); C to 1 Ir (×3)"}, "after": {"eV_against_the_top_on_the_structures_mesh": -0.88, "parting_Ir1–O29_Å": 2.01, "bonded": "Ir to 2 Al and 1 Ir; O to 1 Al (×2); C to 1 Ir (×3)"}}, "at_the_top": {"bonds_to_the_slab_Å": {"Ir1–Al(s)": [2.62, 2.9], "Ir1–Ir(s)": [2.67], "O7–Al(s)": [1.91], "C8–Ir(s)": [2.15], "C10–Ir(s)": [2.28], "O15–Al(s)": [1.89], "C22–Ir(s)": [2.29]}, "own_bonds_Å": {"C2–C6": 1.5, "C6–O7": 1.27, "C6–C8": 1.49, "C8–C10": 1.43, "C10–C11": 1.51, "Ir1–O15": 2.06, "C10–O15": 1.42, "C16–C20": 1.5, "Ir1–O21": 2.11, "C20–O21": 1.27, "C20–C22": 1.45, "C22–C24": 1.45, "C24–C25": 1.5, "Ir1–O29": 2.1, "C24–O29": 1.27}, "bader_charge_e": -1.43, "bader_charges_e": {"Ir1": 0.25, "C2": 0.01, "C6": 0.79, "O7": -1.27, "C8": -0.11, "C10": 0.33, "C11": -0.0, "O15": -1.19, "C16": 0.0, "C20": 0.77, "O21": -1.07, "C22": -0.11, "C24": 0.77, "C25": -0.01, "O29": -1.08}, "work_function_eV": {"clean": 5.18, "with_it": 4.03}, "d_band_centre_of_the_bonded_atoms_when_clean_eV": -1.7, "largest_move_of_a_slab_atom_Å": 0.27, "wavenumbers_cm-1": "141i 45 56 81 94 104 107 115 125 141 152 155 167 176 179 197 201 219 237 250 260 275 285 292 347 390 409 437 445 491 492 526 551 579 609 619 658 761 840 867 891 902 940 952 980 981 982 994 995 1002 1010 1067 1166 1177 1217 1220 1330 1334 1341 1345 1357 1380 1393 1396 1402 1410 1415 1417 1424 1442 1450 1461 1496 2905 2910 2926 2927 2927 2963 2988 2994 2998 3011 3028 3036 3037 3060", "structure_Å": "Ir1 0.00 0.00 2.14; C2 2.47 -0.63 4.15; H3 3.44 -0.64 4.68; H4 1.91 -1.52 4.45; H5 1.93 0.28 4.44; C6 2.75 -0.67 2.68; O7 3.01 -1.80 2.14; C8 3.31 0.56 2.06; H9 4.31 0.73 2.49; C10 2.55 1.76 1.92; C11 2.98 3.00 2.69; H12 2.50 3.92 2.32; H13 4.07 3.12 2.67; H14 2.65 2.86 3.73; O15 1.13 1.70 1.88; C16 -0.21 -4.27 3.21; H17 -0.42 -4.27 4.30; H18 0.87 -4.44 3.07; H19 -0.78 -5.09 2.75; C20 -0.61 -2.92 2.67; O21 0.23 -1.98 2.83; C22 -1.95 -2.71 2.18; H23 -2.60 -3.58 2.31; C24 -2.56 -1.50 2.71; C25 -3.96 -1.54 3.24; H26 -4.47 -0.58 3.07; H27 -4.54 -2.36 2.79; H28 -3.91 -1.72 4.33; O29 -1.93 -0.42 2.87; Al(s) -1.60 0.08 0.06; Al(s) 0.74 1.84 0.03; Ir(s) 0.86 -0.91 -0.22; Al(s) 3.31 -1.78 0.25; Ir(s) 3.30 0.93 -0.06; Ir(s) -1.66 -2.61 -0.08"}}, "notes": ["Whatever has over nine atoms other than H is in a wider cell than the rest. Each energy is taken against its own cell's clean slab."], "run_times": ["a search for a fragment's poses with the learned potential PET-MAD (141 atoms): 1,401 s on 16 vCPUs (AMD EPYC).", "a search for a step's saddles with the learned potential PET-MAD (141 atoms): 2,817 s on 16 vCPUs (AMD EPYC).", "rev-vdW-DF2 search for a saddle and its ends in our DFT code, with the learned potential PET-MAD choosing the steps (141 atoms): 8,679 s on 16 vCPUs (AMD EPYC).", "rev-vdW-DF2 relaxation of a slab in our DFT code (112 atoms): 81 s on 16 vCPUs (AMD EPYC).", "rev-vdW-DF2 single point on a slab in our DFT code, with a search for lower electronic states, 3 runs (112 to 141 atoms): 57 to 543 s each on 16 vCPUs (AMD EPYC).", "r²SCAN+rVV10 single point on a slab in our DFT code, with a search for lower electronic states, 2 runs (112 to 141 atoms): 243 to 245 s each on 16 vCPUs (AMD EPYC).", "optB88-vdW single point on a slab in our DFT code, with a search for lower electronic states, 2 runs (112 to 141 atoms): 75 to 128 s each on 16 vCPUs (AMD EPYC, Intel Xeon).", "RPBE single point on a slab in our DFT code, with a search for lower electronic states, 2 runs (112 to 141 atoms): 37 to 50 s each on 16 vCPUs (AMD EPYC).", "searches for saddles and their ends with a learned potential, and not DFT (141 atoms): 26 s on one shared H100.", "rev-vdW-DF2 force constants of an adsorbate by finite differences in our DFT code, 5 runs (141 atoms): 1,423 to 4,390 s each on 16 vCPUs (Intel Xeon)."]}